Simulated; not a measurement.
{"formula": "MgTiPt2Sb2", "space_group": "I-42d", "property": "electric field gradients and quadrupole couplings", "method": {"name": "r²SCAN", "program": "dft", "known_error": "In our tests on 74 crystals, 83 quadrupole couplings of various elements lay typically 10% from the measured ones, and within 25% four times in five, though small ones can be far off."}, "notes": ["The gradients are for atoms at rest. Vzz is the tensor's principal value of largest size. A coupling is the size of eQVzz/h, for the isotope's tabulated quadrupole moment Q (Stone, IAEA, INDC(NDS)-0833, 2021).", "Spin–orbit coupling is left out, which can move the gradients at and beside Pt and Sb. In our tests it moved some heavy elements' by next to nothing, and Bi's in Bi₂Se₃ by over half."], "caution": "Some of these results are doubtful; see the notes after them.", "values": {"sites": {"Mg": {"Vzz_1e21_V_per_m2": 0.091, "asymmetry": 0.0, "isotope": "25Mg", "quadrupole_coupling_size_MHz": 0.439, "highest_NQR_line_MHz": 0.132}, "Ti": {"Vzz_1e21_V_per_m2": -0.4, "asymmetry": 0.0, "isotope": "49Ti", "quadrupole_coupling_size_MHz": 2.4, "highest_NQR_line_MHz": 0.515}, "Pt": {"Vzz_1e21_V_per_m2": null}, "Sb": {"Vzz_1e21_V_per_m2": -3.92, "asymmetry": 0.63, "Vzz_axis": "at right angles to c", "isotope": "121Sb", "quadrupole_coupling_size_MHz": 51.5, "highest_NQR_line_MHz": 14.5}}}, "structure": {"cell": {"a": 6.231, "c": 12.527}, "sites": [["Mg", "4a", 0, 0, 0], ["Ti", "4b", 0, 0, 0.5], ["Pt", "8d", 0.2706, 0.25, 0.125], ["Sb", "8c", 0, 0, 0.2441]], "relaxed_in": "r²SCAN", "starting_structure": "a calculated one from the Open Quantum Materials Database"}, "ground_state": {"method": "r²SCAN", "program": "dft", "energy_above_hull_meV_per_atom": 0, "magnetic_order": "none"}, "notes_on_the_results": {"notes": ["In 10²¹ V/m², Vzz comes out as +5.34 (asymmetry 0.92) at Pt. That isn't given as a value, since it's what is left of large parts that cancel, on which our codes have disagreed.", "By Löwdin's projections, Sb's p orbital along the axis of Vzz holds 1.30 electrons, and the two across it 1.30 each on average. These counts move charge from anions to cations, so they compare only between sites with like neighbours, and to about 0.03 electron. In our tests an imbalance of under 0.2 electron followed the gradient poorly.", "Where the asymmetry is near 1, Vzz's sign and axis say little.", "The remaining notes are on the crystal's structure and ground state.", "Without spin–orbit coupling, a narrow gap in r²SCAN of a compound of Sb, Te, Hg or Tl can be too wide as well as too narrow."]}, "run_times": {"this_property": ["r²SCAN single point with electric field gradients (12 atoms, 147 k-points): 20 s on 4 vCPUs (AMD EPYC).", "r²SCAN single point (12 atoms, 147 k-points): 27 s on 4 vCPUs (AMD EPYC).", "Together these used 3.1 vCPU-minutes."]}}